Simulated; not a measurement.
{"material": "amorphous Ge₅₄Ti₄₆ oxide", "family": "optical oxide films and glasses", "design": {"base": "Ti", "second": "Ge", "second_percent": 54, "third": null, "third_percent": 0, "fourth": null, "fourth_percent": 0}, "nominal_atomic_percent": {"Ge": 18.0, "O": 66.67, "Ti": 15.33}, "method": "One cell of this glass, which learned potentials quenched from the melt and DFT then relaxed. One cell's values scatter about the glass's. Springs kept the hot anions from pairing. So fast a quench leaves more disorder than a real glass has, and the composition may really crystallise or unmix. VASP then calculated the cells in r²SCAN+rVV10 at one k-point, without spin. A cell counts as relaxed if no force is over 0.15 eV/Å. A learned potential proposes how the ions follow a strain or a field, and directions in which it slides are pinned. That can leave one cell's modulus a fifth too high. The moduli are Voigt's averages, an upper bound. Neighbours are counted within 1.32 times the cation's usual distance to its three nearest anions, and their means are over the cations. The mean bond length averages each kind of bond's median. The formation energy is from the elements' crystals and molecules, whose runs had their own cutoff and k-meshes, with no correction. The electrons' responses are plain r²SCAN's. The spectrum is of independent electrons on a finer mesh, with the empty bands raised by HSE06's shift. Tauc's line is fitted where α is 30,000 to 200,000 per cm, and no gap is given where it ends well below the cells' lowest transitions. The index is at 633 nm, from ε∞ in a finite field, with that spectrum's dispersion.", "check_against_measurements": {"summary": "Against measurements on dense films and bulk glasses of oxides and oxynitrides, this method's mean error, and its root-mean-square error in a change, were: density 1% low and 5% (45 cases); Young's modulus 18% low and 21% (29 cases); index 1% high and 3% (34 cases); dielectric constant κ 3% low and 37% (76 cases); Tauc gap 13% low and 23% (31 cases, and 1 with no value). Over amorphous materials of all sorts, they were 1% high and 2% for 50 bond lengths, and 1% high and 13% for 53 coordination numbers. No formation energy or thermal conductivity was compared.", "properties": {"density": {"bar": "met", "least_change_taken_as_resolved": "12%"}, "Young's modulus": {"bar": "missed, with an error in a change of 21% (23% among films), against a bar of 11% and 64% for predicting no change", "least_change_taken_as_resolved": "26%"}, "refractive index": {"bar": "missed, with an error in a change of 4.1% among films, against a bar of 3.5% and 19% for predicting no change", "least_change_taken_as_resolved": "7%"}, "dielectric constant κ": {"bar": "missed, with an error in a change of 37% (45% among films), against a bar of 15% and 90% for predicting no change", "least_change_taken_as_resolved": "57%"}, "Tauc gap": {"bar": "missed, with an error in a change of 23%, against a bar of 9% and 39% for predicting no change", "least_change_taken_as_resolved": "26%"}, "mean bond length": {"bar": "missed, with an error in a change of 2.7% among films, against a bar of 2% and 22% for predicting no change", "least_change_taken_as_resolved": "4%"}, "mean coordination number": {"bar": "missed, with an error in a change of 13% (15% among films), against a bar of 10% and 69% for predicting no change", "least_change_taken_as_resolved": "17%"}}}, "atoms_in_the_cell": {"Ge": 18, "O": 66, "Ti": 15}, "density_g_per_cm3": 4.052, "youngs_modulus_gpa": 80.662, "mean_coordination": 4.848, "mean_bond_length_angstrom": 1.858, "formation_energy_ev_per_atom": -2.396, "static_dielectric_constant": 12.922, "refractive_index": 2.011, "tauc_gap_ev": 4.168, "bulk_modulus_gpa": 60.066, "shear_modulus_gpa": 31.603, "electronic_dielectric_constant": 3.879, "hse06_gap_between_levels_at_gamma_ev": 4.229, "failures": [], "structure_from_the_learned_potential": {"cubic_cell_side_angstrom": 10.827, "positions_angstrom": {"Ge": [[9.68, 9.959, 2.101], [9.046, 7.226, 3.35], [5.138, 2.334, 0.274], [7.176, 6.804, 0.701], [3.448, 0.421, 2.005], [2.703, 6.15, 2.964], [1.394, 4.072, 1.041], [2.749, 1.924, 5.005], [4.879, 9.614, 5.152], [7.406, 3.68, 8.059], [9.785, 4.289, 3.069], [5.634, 1.534, 6.093], [3.867, 10.645, 7.685], [9.152, 2.701, 9.806], [6.67, 4.217, 2.187], [7.3, 7.529, 5.716], [3.56, 7.791, 9.26], [4.423, 4.746, 8.801]], "O": [[1.052, 0.03, 9.89], [9.693, 10.682, 5.455], [3.555, 8.334, 0.232], [6.439, 5.253, 0.771], [0.027, 3.101, 3.654], [1.242, 1.118, 5.226], [2.55, 4.557, 2.236], [5.599, 2.994, 5.114], [9.624, 5.738, 4.073], [4.396, 6.489, 2.536], [7.077, 2.15, 7.052], [7.062, 7.677, 8.174], [4.313, 8.848, 3.738], [10.597, 6.295, 9.079], [5.615, 2.89, 1.855], [6.201, 1.026, 10.75], [0.908, 5.584, 7.123], [4.244, 5.672, 5.72], [7.224, 9.664, 9.892], [3.453, 9.797, 6.195], [10.283, 0.571, 2.788], [10.142, 4.102, 10.128], [7.965, 10.178, 1.794], [7.059, 5.852, 5.926], [7.929, 10.275, 7.235], [2.808, 7.212, 7.686], [2.272, 7.714, 2.211], [9.889, 8.71, 8.666], [10.718, 4.876, 1.64], [0.341, 7.219, 0.68], [3.565, 1.535, 0.622], [4.444, 3.51, 10.045], [2.48, 3.627, 5.194], [9.323, 1.083, 10.375], [8.344, 5.193, 7.971], [4.534, 9.182, 8.669], [6.148, 8.142, 1.074], [1.131, 2.703, 8.807], [1.206, 2.412, 0.711], [8.369, 6.797, 10.224], [1.958, 6.198, 4.513], [1.756, 8.254, 9.567], [1.749, 4.999, 10.387], [4.594, 6.34, 9.525], [0.675, 8.602, 6.591], [5.968, 8.601, 6.141], [2.915, 4.497, 7.965], [5.742, 4.301, 7.685], [3.24, 0.85, 8.882], [8.337, 3.648, 2.31], [10.086, 8.601, 3.179], [2.108, 10.211, 1.637], [3.822, 1.547, 6.372], [6.278, 5.1, 3.589], [5.825, 0.253, 4.869], [10.191, 0.278, 7.868], [4.911, 10.268, 1.715], [10.448, 9.545, 0.584], [8.643, 6.616, 1.73], [7.444, 3.259, 9.8], [7.558, 7.852, 4.003], [5.572, 0.261, 7.531], [9.124, 2.22, 5.368], [8.924, 7.759, 6.423], [3.428, 1.33, 3.484], [9.167, 2.712, 8.013]], "Ti": [[10.081, 6.047, 0.09], [6.569, 10.22, 0.674], [6.605, 9.484, 8.184], [4.341, 8.204, 2.0], [10.474, 1.391, 4.388], [8.689, 6.905, 8.307], [1.012, 7.435, 7.925], [9.914, 9.446, 6.784], [5.731, 4.79, 5.309], [2.496, 5.224, 6.014], [1.951, 1.558, 9.981], [0.988, 4.506, 8.772], [1.613, 8.65, 0.678], [8.832, 1.195, 6.804], [10.163, 10.398, 9.642]]}}, "structure_relaxed_by_dft": {"cubic_cell_side_angstrom": 10.809, "positions_angstrom": {"Ge": [[9.646, 9.92, 2.087], [8.91, 7.192, 3.396], [5.125, 2.268, 0.22], [7.103, 6.782, 0.663], [3.452, 0.399, 2.053], [2.719, 6.153, 3.031], [1.449, 4.107, 1.073], [2.743, 1.942, 5.022], [4.775, 9.623, 5.144], [7.39, 3.643, 8.065], [9.791, 4.279, 3.053], [5.64, 1.546, 6.053], [3.859, 10.694, 7.706], [9.136, 2.69, 9.849], [6.731, 4.149, 2.062], [7.237, 7.484, 5.913], [3.556, 7.788, 9.255], [4.424, 4.735, 8.841]], "O": [[1.132, 0.039, 9.841], [9.674, 10.662, 5.44], [3.544, 8.32, 0.253], [6.388, 5.212, 0.68], [0.049, 3.082, 3.634], [1.245, 1.112, 5.245], [2.639, 4.573, 2.252], [5.614, 2.997, 5.047], [9.55, 5.698, 4.07], [4.424, 6.56, 2.705], [7.082, 2.149, 7.009], [7.071, 7.634, 7.92], [4.058, 8.998, 3.719], [10.557, 6.282, 9.062], [5.713, 2.779, 1.787], [6.135, 0.937, 10.583], [0.905, 5.599, 7.117], [4.261, 5.666, 5.643], [7.144, 9.491, 9.83], [3.375, 9.85, 6.231], [10.241, 0.55, 2.792], [10.108, 4.111, 10.158], [7.945, 10.135, 1.707], [7.037, 5.76, 5.898], [7.932, 10.238, 7.218], [2.832, 7.204, 7.656], [2.231, 7.642, 2.183], [9.913, 8.708, 8.645], [10.772, 4.942, 1.684], [0.288, 7.233, 0.629], [3.555, 1.504, 0.661], [4.332, 3.5, 10.093], [2.457, 3.644, 5.219], [9.339, 1.051, 10.37], [8.333, 5.168, 7.954], [4.503, 9.205, 8.679], [6.087, 8.114, 1.096], [1.13, 2.723, 8.809], [1.225, 2.448, 0.726], [8.309, 6.807, 10.164], [1.914, 6.219, 4.552], [1.759, 8.229, 9.549], [1.748, 5.036, 10.384], [4.607, 6.352, 9.53], [0.714, 8.612, 6.568], [5.831, 8.582, 6.123], [2.918, 4.527, 7.972], [5.727, 4.254, 7.753], [3.336, 0.972, 8.914], [8.416, 3.62, 2.155], [9.997, 8.538, 3.144], [2.122, 10.156, 1.67], [3.836, 1.599, 6.388], [6.401, 5.089, 3.45], [5.78, 0.245, 4.842], [10.213, 0.287, 7.842], [4.926, 10.245, 1.717], [10.478, 9.564, 0.579], [8.558, 6.605, 1.724], [7.416, 3.228, 9.826], [7.484, 7.834, 4.156], [5.58, 0.258, 7.5], [9.158, 2.241, 5.396], [8.993, 7.682, 6.423], [3.421, 1.377, 3.49], [9.138, 2.689, 8.052]], "Ti": [[10.016, 6.033, 0.132], [6.529, 10.155, 0.611], [6.557, 9.444, 8.112], [4.294, 8.233, 2.034], [10.469, 1.382, 4.388], [8.775, 6.837, 8.289], [1.035, 7.432, 7.885], [9.912, 9.414, 6.757], [5.745, 4.795, 5.131], [2.529, 5.247, 6.027], [1.983, 1.593, 9.994], [1.003, 4.52, 8.773], [1.605, 8.619, 0.687], [8.845, 1.181, 6.806], [10.218, 10.387, 9.617]]}}, "run_times": ["melt and quench on the learned potential PET-MAD-S 1.6 (with VASP's single points, to correct its pressure), 6 runs (99 to 102 atoms): 6,798 to 7,654 s each on 4 vCPUs (AMD EPYC).", "r²SCAN+rVV10 relaxation in VASP, 6 runs (99 to 102 atoms): 729 to 2,348 s each on 16 vCPUs (AMD EPYC, Intel Xeon).", "r²SCAN response to a field in VASP, 4 runs (99 to 102 atoms): 1,176 to 3,836 s each on 16 vCPUs (AMD EPYC, Intel Xeon).", "r²SCAN+rVV10 force constants in VASP, 4 runs (99 to 102 atoms): 1,493 to 2,117 s each on 16 vCPUs (AMD EPYC, Intel Xeon).", "r²SCAN+rVV10 elastic constants in VASP, 6 runs (99 to 102 atoms): 2,243 to 5,336 s each on 16 vCPUs (AMD EPYC, Intel Xeon).", "HSE06 levels in VASP, 4 runs (99 to 102 atoms): 237 to 423 s each on 16 vCPUs (AMD EPYC, Intel Xeon).", "r²SCAN optical spectrum in VASP, 4 runs (99 to 102 atoms): 1,015 to 1,785 s each on 16 vCPUs (AMD EPYC).", "r²SCAN response to a field in VASP (again, by damped steps, as the Born charges had missed their sum rule) (102 atoms): 3,013 s on 16 vCPUs (Intel Xeon)."]}